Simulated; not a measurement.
{"material": "amorphous Hf₆₃Zn₃₇ oxide", "family": "optical oxide films and glasses", "design": {"base": "Hf", "second": "Zn", "second_percent": 37, "third": null, "third_percent": 0, "fourth": null, "fourth_percent": 0}, "nominal_atomic_percent": {"Hf": 23.95, "O": 61.98, "Zn": 14.07}, "method": "One cell of this glass, which learned potentials quenched from the melt and DFT then relaxed. One cell's values scatter about the glass's. Springs kept the hot anions from pairing. So fast a quench leaves more disorder than a real glass has, and the composition may really crystallise or unmix. VASP then calculated the cells in r²SCAN+rVV10 at one k-point, without spin. A cell counts as relaxed if no force is over 0.15 eV/Å. A learned potential proposes how the ions follow a strain or a field, and directions in which it slides are pinned. That can leave one cell's modulus a fifth too high. The moduli are Voigt's averages, an upper bound. Neighbours are counted within 1.32 times the cation's usual distance to its three nearest anions, and their means are over the cations. The mean bond length averages each kind of bond's median. The formation energy is from the elements' crystals and molecules, whose runs had their own cutoff and k-meshes, with no correction. The electrons' responses are plain r²SCAN's. The spectrum is of independent electrons on a finer mesh, with the empty bands raised by HSE06's shift. Tauc's line is fitted where α is 30,000 to 200,000 per cm, and no gap is given where it ends well below the cells' lowest transitions. The index is at 633 nm, from ε∞ in a finite field, with that spectrum's dispersion.", "check_against_measurements": {"summary": "Against measurements on dense films and bulk glasses of oxides and oxynitrides, this method's mean error, and its root-mean-square error in a change, were: density 1% low and 5% (45 cases); Young's modulus 18% low and 21% (29 cases); index 1% high and 3% (34 cases); dielectric constant κ 3% low and 37% (76 cases); Tauc gap 13% low and 23% (31 cases, and 1 with no value). Over amorphous materials of all sorts, they were 1% high and 2% for 50 bond lengths, and 1% high and 13% for 53 coordination numbers. No formation energy or thermal conductivity was compared.", "properties": {"density": {"bar": "met", "least_change_taken_as_resolved": "12%"}, "Young's modulus": {"bar": "missed, with an error in a change of 21% (23% among films), against a bar of 11% and 64% for predicting no change", "least_change_taken_as_resolved": "26%"}, "refractive index": {"bar": "missed, with an error in a change of 4.1% among films, against a bar of 3.5% and 19% for predicting no change", "least_change_taken_as_resolved": "7%"}, "dielectric constant κ": {"bar": "missed, with an error in a change of 37% (45% among films), against a bar of 15% and 90% for predicting no change", "least_change_taken_as_resolved": "57%"}, "Tauc gap": {"bar": "missed, with an error in a change of 23%, against a bar of 9% and 39% for predicting no change", "least_change_taken_as_resolved": "26%"}, "mean bond length": {"bar": "missed, with an error in a change of 2.7% among films, against a bar of 2% and 22% for predicting no change", "least_change_taken_as_resolved": "4%"}, "mean coordination number": {"bar": "missed, with an error in a change of 13% (15% among films), against a bar of 10% and 69% for predicting no change", "least_change_taken_as_resolved": "17%"}}}, "atoms_in_the_cell": {"Hf": 24, "O": 62, "Zn": 14}, "density_g_per_cm3": 8.387, "mean_coordination": 5.5, "mean_bond_length_angstrom": 2.067, "formation_energy_ev_per_atom": -3.107, "failures": ["It gave no elastic constants. They came out unstable, which this method's noise can cause."], "structure_from_the_learned_potential": {"cubic_cell_side_angstrom": 10.741, "positions_angstrom": {"Hf": [[0.57, 6.136, 2.894], [10.535, 9.199, 1.54], [2.651, 9.503, 5.659], [2.798, 7.113, 8.085], [10.737, 9.107, 8.413], [10.414, 5.732, 8.844], [2.563, 0.192, 9.025], [9.834, 0.888, 9.989], [9.254, 9.671, 4.671], [4.19, 1.88, 4.708], [2.655, 5.338, 5.26], [2.709, 3.296, 2.274], [8.259, 5.92, 0.998], [9.374, 4.266, 6.126], [8.277, 7.338, 6.958], [6.31, 3.575, 2.163], [3.072, 3.985, 9.148], [5.717, 9.421, 4.337], [7.18, 3.661, 9.016], [5.984, 4.451, 6.01], [9.788, 2.936, 2.663], [3.431, 10.064, 1.906], [7.129, 0.258, 1.731], [7.96, 8.789, 10.085]], "O": [[10.1, 6.14, 6.795], [8.896, 7.903, 1.007], [2.939, 3.047, 0.223], [7.174, 5.386, 2.62], [10.203, 7.756, 3.742], [7.713, 5.701, 5.685], [3.274, 5.865, 9.862], [8.707, 4.784, 8.236], [9.699, 4.927, 2.392], [0.906, 2.35, 3.052], [6.436, 9.725, 0.178], [4.674, 9.019, 6.075], [2.542, 6.349, 3.484], [0.42, 9.814, 10.374], [7.518, 3.126, 6.709], [3.286, 0.275, 0.095], [0.856, 7.444, 1.367], [7.568, 9.975, 3.446], [10.234, 2.315, 0.623], [5.161, 2.988, 9.24], [8.847, 10.477, 0.608], [8.676, 0.527, 5.687], [2.096, 9.319, 7.816], [1.035, 7.311, 8.968], [9.932, 10.551, 2.989], [4.37, 7.95, 8.815], [2.987, 3.59, 4.333], [0.748, 9.976, 5.103], [8.395, 1.995, 9.074], [6.761, 6.981, 10.704], [2.887, 5.191, 7.337], [5.39, 10.242, 2.429], [9.058, 3.208, 4.494], [1.062, 4.277, 9.159], [0.488, 0.559, 8.404], [10.5, 2.824, 6.855], [6.043, 5.141, 7.964], [1.501, 10.068, 2.169], [2.652, 2.085, 8.321], [2.189, 7.418, 6.049], [5.748, 0.652, 4.996], [5.947, 1.853, 1.125], [3.536, 1.474, 2.794], [3.719, 8.213, 1.171], [7.949, 2.054, 2.503], [4.475, 0.089, 8.373], [4.718, 5.707, 5.103], [9.823, 8.669, 6.564], [2.755, 0.885, 5.795], [7.242, 4.235, 0.225], [8.957, 10.087, 8.814], [5.999, 3.199, 4.175], [9.805, 5.344, 10.652], [5.761, 7.635, 3.139], [4.606, 3.037, 6.389], [9.303, 7.544, 8.909], [7.544, 8.335, 5.317], [3.559, 9.507, 3.917], [1.471, 4.755, 1.618], [0.594, 5.209, 4.82], [4.488, 4.426, 2.124], [6.964, 8.201, 8.225]], "Zn": [[4.489, 1.808, 10.73], [0.294, 7.316, 5.498], [0.954, 0.524, 3.637], [5.4, 9.268, 7.813], [0.461, 3.906, 0.214], [4.75, 1.778, 7.717], [1.312, 1.787, 6.83], [2.49, 6.878, 0.55], [5.685, 6.611, 9.14], [7.479, 1.807, 4.75], [5.632, 8.15, 1.172], [7.232, 6.712, 4.048], [8.924, 1.551, 7.225], [4.459, 6.197, 3.102]]}}, "structure_relaxed_by_dft": {"cubic_cell_side_angstrom": 10.702, "positions_angstrom": {"Hf": [[0.572, 6.109, 2.862], [10.427, 9.13, 1.621], [2.649, 9.448, 5.606], [2.813, 7.152, 8.03], [0.016, 9.09, 8.427], [10.41, 5.714, 8.799], [2.758, 0.24, 8.821], [9.837, 0.861, 10.002], [9.141, 9.643, 4.73], [4.1, 1.904, 4.745], [2.673, 5.305, 5.254], [2.703, 3.248, 2.202], [8.21, 5.877, 1.019], [9.63, 4.386, 5.918], [8.233, 7.214, 7.0], [6.269, 3.556, 2.157], [3.172, 3.94, 9.013], [5.653, 9.358, 4.316], [7.218, 3.734, 8.986], [5.954, 4.429, 5.991], [9.745, 2.881, 2.684], [3.395, 10.058, 1.848], [7.076, 0.255, 1.731], [7.936, 8.769, 10.045]], "O": [[10.213, 6.239, 6.764], [8.82, 7.848, 1.042], [2.977, 3.046, 0.173], [7.157, 5.336, 2.655], [10.136, 7.722, 3.678], [7.77, 5.544, 5.634], [3.432, 5.857, 9.783], [8.72, 4.794, 7.987], [9.667, 4.876, 2.368], [0.904, 2.331, 3.095], [6.391, 9.703, 0.159], [4.625, 8.925, 6.056], [2.494, 6.354, 3.506], [0.264, 9.65, 10.394], [7.069, 2.815, 6.972], [3.303, 0.256, 10.695], [0.824, 7.38, 1.332], [7.494, 9.956, 3.49], [10.235, 2.271, 0.696], [5.204, 3.045, 9.159], [8.792, 10.437, 0.658], [8.593, 0.539, 5.728], [2.112, 9.281, 7.756], [1.083, 7.283, 8.984], [9.851, 10.549, 3.054], [4.333, 8.052, 8.82], [2.975, 3.602, 4.251], [0.705, 9.797, 5.086], [8.468, 2.09, 9.143], [6.725, 6.941, 10.663], [2.872, 5.212, 7.3], [5.347, 10.188, 2.416], [8.959, 3.158, 4.524], [1.14, 4.336, 9.144], [0.562, 0.52, 8.459], [10.406, 2.828, 6.843], [6.099, 5.247, 7.915], [1.466, 10.023, 2.149], [2.612, 2.129, 8.261], [2.2, 7.381, 5.999], [5.652, 0.64, 5.041], [5.892, 1.832, 1.131], [3.501, 1.439, 2.799], [3.68, 8.178, 1.168], [7.887, 2.037, 2.516], [4.653, 0.246, 8.189], [4.703, 5.695, 5.091], [9.695, 8.67, 6.605], [2.656, 0.85, 5.782], [7.149, 4.212, 0.278], [8.912, 10.108, 8.791], [5.962, 3.179, 4.206], [9.638, 5.195, 10.522], [5.725, 7.596, 3.119], [4.438, 3.109, 6.387], [9.284, 7.502, 8.918], [7.496, 8.215, 5.317], [3.528, 9.457, 3.864], [1.47, 4.734, 1.596], [0.564, 5.068, 4.796], [4.455, 4.413, 2.118], [6.985, 8.213, 8.204]], "Zn": [[4.528, 1.811, 10.58], [0.31, 7.534, 5.466], [0.943, 0.487, 3.651], [5.446, 9.252, 7.766], [0.449, 3.875, 0.181], [5.406, 1.804, 7.494], [1.248, 1.789, 6.861], [2.466, 6.859, 0.461], [5.449, 6.527, 9.268], [7.404, 1.75, 4.699], [5.603, 8.133, 1.157], [7.218, 6.672, 4.048], [8.801, 1.62, 7.248], [4.399, 6.195, 3.049]]}}, "run_times": ["melt and quench on the learned potential PET-MAD-S 1.6 (with VASP's single points, to correct its pressure), 6 runs (100 atoms): 5,203 to 7,448 s each on 4 vCPUs (AMD EPYC, Intel Xeon).", "r²SCAN+rVV10 relaxation in VASP, 6 runs (100 atoms): 649 to 3,027 s each on 16 vCPUs (AMD EPYC, Intel Xeon).", "r²SCAN response to a field in VASP, 4 runs (100 atoms): 1,301 to 2,382 s each on 16 vCPUs (AMD EPYC, Intel Xeon).", "r²SCAN+rVV10 force constants in VASP, 4 runs (100 atoms): 1,797 to 2,165 s each on 16 vCPUs (AMD EPYC, Intel Xeon).", "r²SCAN+rVV10 elastic constants in VASP, 5 runs (100 atoms): 2,096 to 8,221 s each on 16 vCPUs (AMD EPYC, Intel Xeon).", "HSE06 levels in VASP, 4 runs (100 atoms): 241 to 353 s each on 16 vCPUs (AMD EPYC, Intel Xeon).", "r²SCAN optical spectrum in VASP, 4 runs (100 atoms): 701 to 917 s each on 16 vCPUs (AMD EPYC, Intel Xeon).", "r²SCAN+rVV10 elastic constants in VASP, with no result: 2,331 s on 16 vCPUs (Intel Xeon)."]}